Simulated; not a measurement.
{"formula": "ZnSeO3", "space_group": "Pbca", "property": "relaxed structure and ground state", "method": {"name": "r²SCANh", "program": "dft", "in_general": "The crystal is relaxed with density functional theory in a plane-wave PAW code, using r²SCANh, a hybrid of r²SCAN with a tenth of exact exchange, with spin. DFT starts from a learned potential's guess (PET-MAD or PET-OMat) where that lies near the starting structure, and from the starting structure too where the guess goes far. A few collinear magnetic orders are tried wherever a moment survives, and the relaxation keeps the starting symmetry unless such an order lowers it. All this is at 0 K, for perfectly ordered crystals, without zero-point energy, spin–orbit coupling, a Hubbard U or long-range dispersion forces. Here r²SCAN relaxes each crystal first and searches its magnetic orders. r²SCANh then relaxes it again on a coarser k-mesh, and its energy is corrected to the usual mesh by the change that r²SCAN shows between the two. That leaves an error of about 2 meV per atom in an insulator, and up to 20 in a metal. Where both functionals give a crystal no moments and a gap of over 0.15 eV, and r²SCAN shows that the coarser mesh displaces its structure, that is corrected in the same way."}, "values": {"volume_Å3_per_atom": 13.43, "density_g_per_cm3": 4.76, "formation_energy_eV_per_atom": -1.201, "band_gap_eV": 5.6, "least_direct_gap_eV": 5.6, "magnetic_order": "none"}, "structure": {"cell": {"a": 6.204, "b": 11.964, "c": 7.237}, "sites": [["Zn", "8c", 0.1338, 0.0953, 0.1079], ["Se", "8c", 0.1096, 0.1422, 0.5436], ["O", "8c", 0.018, 0.5937, 0.1526], ["O", "8c", 0.1595, 0.5653, 0.5288], ["O", "8c", 0.1994, 0.2335, 0.968]], "relaxed_in": "r²SCANh", "starting_structure": "a measured one from the Crystallography Open Database", "before_relaxation": {"space_group": "Pbca", "cell": {"a": 6.225, "b": 11.976, "c": 7.188}, "sites": [["Zn", "8c", 0.1352, 0.0957, 0.1074], ["Se", "8c", 0.1118, 0.1425, 0.5445], ["O", "8c", 0.0154, 0.5932, 0.1518], ["O", "8c", 0.1602, 0.5655, 0.5311], ["O", "8c", 0.202, 0.234, 0.9657]]}}, "measured": ["Measured at an unlisted temperature: a = 6.225 Å, b = 11.976 Å and c = 7.188 Å (Bensch and Günter, Zeitschrift für Kristallographie 174, 291, 1986; COD 9017370). The relaxed volume is 0.2% larger. In the measured cell, the relaxed fractional coordinates put every atom within 0.03 Å of its measured place."], "notes_on_the_results": {"notes": ["Relaxed ZnSeO₃: space group Pbca, 40 atoms in the primitive cell, 13.43 Å³ per atom, 4.76 g/cm³", "Neighbours: Zn has 5 O at 1.97 to 2.18 Å. Se has 3 O (1 at 1.68, 1 at 1.71 and 1 at 1.73 Å) [SeO₃ trigonal pyramid]. O1 has 1 Se at 1.73 Å and 2 Zn at 1.97 and 2.18 Å. O2 has 1 Se at 1.71 Å and 2 Zn at 2.01 and 2.10 Å. O3 has 1 Se at 1.68 Å and 1 Zn at 1.98 Å (Se–O–Zn 120°). The shortest Zn–Zn distance is 3.22 Å.", "Formation energy: −1.201 eV per atom, from hcp Zn (space group P6_3/mmc), trigonal Se (space group P3_121) and O₂ molecules.", "Magnetism: no moments.", "r²SCAN had relaxed the crystal to 13.51 Å³ per atom.", "Band gap (r²SCANh): 5.60 eV, direct, at a point near k = (0, 0, 0.26). The valence bands are as high at a point near k = (0.17, 0, 0.33), to within 0.01 eV. On this structure r²SCAN's gap is 4.73 eV, and its least direct gap is 4.75 eV. Here k is in the reciprocal axes of the conventional cell."]}, "run_times": {"this_calculation": ["The learned potential PET-MAD, first guess at the structure, which DFT may not use (40 atoms): 11 s on 4 vCPUs (Intel Xeon).", "r²SCAN single point, 2 runs (40 atoms): 15 s (90 k-points) and 16 s (18 k-points, spin-polarised) on 16 vCPUs (AMD EPYC).", "r²SCAN single point, 2 runs (40 atoms): 16 s (8 k-points) and 66 s (90 k-points) on 4 vCPUs (Intel Xeon 6975P-C).", "r²SCAN relaxation (40 atoms, 18 k-points, 6 steps): 17 s on 16 vCPUs (AMD EPYC).", "r²SCANh relaxation (40 atoms, 8 k-points, 5 steps): 61 s on 16 vCPUs (AMD EPYC).", "r²SCAN single point with band energies, 3 runs (40 atoms, 18 k-points): from 35 s (bands at 6 k-points) to 77 s (bands at 60 k-points) on 4 vCPUs (Intel Xeon), summing to 2.8 min.", "r²SCANh single point with band energies (40 atoms, 12 k-points, bands at 4 k-points): 52 s on 16 vCPUs (AMD EPYC).", "Together these used 60 vCPU-minutes."]}}